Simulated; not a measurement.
{"formula": "Ac3OsBr3", "space_group": "P2_1/m", "property": "relaxed structure and formation energy", "method": {"name": "r²SCAN+rVV10", "program": "our DFT code", "known_error": "On compounds with a large volume per atom in our tests, it missed measured formation enthalpies by 0.06 eV per atom and volumes by 1.7% on average."}, "notes": ["The values with spin–orbit coupling rest on a further run, with no atom moved. All the others leave it out. In our tests on six compounds, our DFT code and VASP differed by 0.01 eV per atom on average in the coupling's effect on the formation energy.", "The hull is built from a list of measured and predicted phases of these elements, in the same method. Most of those were relaxed by a learned potential and then loosely by DFT, which in a few left the potential's cell as it was.", "In our tests the cohesive energies of 22 transition metals missed by 0.4 eV per atom on average, and a compound carries its elements' errors in proportion.", "A label such as Ac1 counts that element's sites, in the structure's order.", "The formation energy is relative to fcc Ac, hcp Os and solid Br₂.", "Actinium has no stable isotope, so this crystal is radioactive."], "caution": "Some of these results are doubtful; see the notes after them.", "values": {"formation_energy_eV_per_atom": -1.399, "energy_above_hull_meV_per_atom": 7, "cohesive_energy_eV_per_atom": 4.91, "band_gap_eV": 0.0, "states_at_fermi_level_per_eV_per_atom": 0.05, "unenhanced_sommerfeld_coefficient_mJ_per_K2_per_mol_of_atoms": 0.13, "density_g_per_cm3": 7.18, "volume_Å3_per_atom": 36.7, "magnetic_order": "none", "formation_energy_with_spin_orbit_eV_per_atom": -1.373, "band_gap_with_spin_orbit_eV": 0.0, "states_at_fermi_level_with_spin_orbit_per_eV_per_atom": 0.06, "dimensions_of_bonding": 3, "is_polar": false, "nearest_neighbours_Å": {"Ac–Os": 2.75, "Ac–Br": 3.15}, "neighbours": {"Ac1": "3 Os (1 at 3.00 and 2 at 3.01 Å), 3 Br (1 at 3.43 and 2 at 3.52 Å) and 7 Ac at 3.99 to 4.19 Å", "Ac2": "1 Os at 2.75 Å and 5 Br (2 at 3.15, 2 at 3.23 and 1 at 3.40 Å)", "Ac3": "2 Os at 2.97 Å, 4 Br (1 at 3.22, 1 at 3.31 and 2 at 3.41 Å) and 5 Ac (1 at 3.99, 2 at 4.14 and 2 at 4.19 Å)", "Os": "6 Ac at 2.75 to 3.01 Å [octahedron, angles 84 to 97°]", "Br1": "4 Ac (2 at 3.23, 1 at 3.40 and 1 at 3.43 Å)", "Br2": "5 Ac (1 at 3.31, 2 at 3.41 and 2 at 3.52 Å)", "Br3": "3 Ac (2 at 3.15 and 1 at 3.22 Å)"}, "lowest_mixture_of_other_formulas": [{"formula": "AcBr3", "space_group": "P6_3/m", "share_of_atoms": 0.511, "formation_energy_eV_per_atom": -2.394, "structure_is_from": "the Materials Project"}, {"formula": "Ac4Os", "space_group": "Imma", "share_of_atoms": 0.263, "formation_energy_eV_per_atom": -0.068, "structure_is_from": "our own calculations"}, {"formula": "Ac2Os2Br", "space_group": "P6_3/mmc", "share_of_atoms": 0.226, "formation_energy_eV_per_atom": -0.73, "structure_is_by_analogy": true}], "energy_above_that_mixture_meV_per_atom": 7}, "structure": {"cell": {"a": 9.295, "b": 4.439, "c": 12.544, "beta": 96.89}, "sites": [["Ac", "2e", 0.0936, 0.25, 0.3912], ["Ac", "2e", 0.1412, 0.25, 0.8525], ["Ac", "2e", 0.6612, 0.25, 0.3681], ["Os", "2e", 0.1262, 0.25, 0.6321], ["Br", "2e", 0.1039, 0.25, 0.1184], ["Br", "2e", 0.6165, 0.25, 0.6262], ["Br", "2e", 0.6176, 0.25, 0.1097]], "relaxed_in": "r²SCAN+rVV10", "before_relaxation": {"source": "a calculated one from the Alexandria database", "space_group": "P2_1/m", "cell": {"a": 9.516, "b": 4.492, "c": 12.853, "beta": 93.93}, "sites": [["Ac", "2e", 0.094, 0.25, 0.3918], ["Ac", "2e", 0.1265, 0.25, 0.8441], ["Ac", "2e", 0.6739, 0.25, 0.3767], ["Os", "2e", 0.1178, 0.25, 0.627], ["Br", "2e", 0.104, 0.25, 0.1138], ["Br", "2e", 0.6051, 0.25, 0.6231], ["Br", "2e", 0.6416, 0.25, 0.1242]]}}, "notes_on_the_results": {"notes": ["DFT reaches this structure both by itself and after a learned potential has taken the relaxation's first steps. No distortion of lower symmetry was looked for, except any that an order of spins or orbitals brings, so the crystal may be unstable against one.", "The states at the Fermi level are averaged over about 0.1 eV. Its bands overlap so little that this average may be what gives it most of them, so they and the Sommerfeld coefficient are only rough.", "Through its 3 Br, Ac1 shares an edge with 1 Ac, and corners with 9 Ac (Ac–Br–Ac 76 to 177°). Through its 5 Br, Ac2 shares edges with 4 Ac, and corners with 5 Ac (Ac–Br–Ac 77 to 176°). Through its 4 Br, Ac3 shares edges with 3 Ac, and corners with 8 Ac (Ac–Br–Ac 76 to 177°). That count leaves out Os.", "Another structure of this formula, one built by analogy with a form of Pr₃OsBr₃, in space group I4_132, lies 5 meV per atom below the crystal. That structure has a formation energy of −1.405 eV per atom and 35.3 Å³ per atom, and is listed with 28 atoms in its primitive cell. On its own mesh of k-points, that structure's gap is zero in r²SCAN+rVV10.", "No moments survive from a start with parallel spins.", "Any gap is under 0.05 eV, as the valence and conduction bands touch or nearly do.", "With spin–orbit coupling it has no gap, as the valence and conduction bands overlap by at least 0.03 eV. Without it there is none, as they touch.", "Its bands, in r²SCAN+rVV10, touch or overlap only slightly, and that functional can close a real gap."]}, "run_times": {"relaxation_and_ground_state": ["The learned potential PET-MAD, first guess at the structure, which DFT may not use (14 atoms): 16 s on 4 vCPUs (AMD EPYC).", "Our DFT code, r²SCAN+rVV10 single point, 3 runs (14 atoms): from 27 s (24 k-points, light settings) to 2.3 min (16 k-points, spin-polarised) on 4 vCPUs (AMD EPYC), summing to 4.7 min.", "Our DFT code, r²SCAN+rVV10 single point, 3 runs (14 atoms): from 31 s (24 k-points, spin-polarised, light settings) to 1.9 min (96 k-points) on 16 vCPUs (Intel Xeon), summing to 3.5 min.", "Our DFT code, r²SCAN+rVV10 relaxation, 4 runs (14 atoms): from 38 s (84 k-points, 2 steps) to 12 min (48 k-points, 19 steps) on 16 vCPUs, summing to 17 min.", "Our DFT code, r²SCAN+rVV10 single point with band energies, 3 runs (14 atoms, 48 k-points): from 19 s (bands at 17 k-points) to 73 s (bands at 94 k-points) on 16 vCPUs, summing to 2.2 min.", "Our DFT code, r²SCAN+rVV10 single point with density of states (14 atoms, 48 k-points, 384-point k-mesh for the density of states): 65 s on 16 vCPUs (Intel Xeon).", "Our DFT code, r²SCAN+rVV10+SOC single point with density of states (14 atoms, 48 k-points, 384-point k-mesh for the density of states): 15 min on 16 vCPUs (Intel Xeon).", "Our DFT code, r²SCAN+rVV10+SOC single point with band energies (14 atoms, 48 k-points, bands at 15 k-points): 3.9 min on 16 vCPUs (Intel Xeon).", "Together these used 11 vCPU-hours."]}}